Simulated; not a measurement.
{"formula": "Na2SrZnSb2", "space_group": "Pmc2_1", "property": "band gap under pressure", "method": {"name": "r²SCAN+rVV10, from cells of slightly less and more volume with the shape and atoms relaxed, at 0 K", "program": "dft", "known_error": "In our tests of r²SCAN on nine mostly stiff crystals without moments, the gap's dE/d ln V was on average 1.0 eV from the measured one and its dE/dP 7 meV per GPa, though a soft crystal's error per GPa can be many times that."}, "notes": ["The remaining notes are on the crystal's structure and ground state.", "The ground state's two gaps alone don't show whether spin–orbit coupling has inverted the bands.", "With spin–orbit coupling a gap in r²SCAN+rVV10 is usually too narrow, unless the bands are inverted, so it needn't be nearer the real one than the gap without."], "caution": "Some of these results are doubtful; see the notes after them.", "values": {"gap_slope_with_pressure_meV_per_GPa": 46.4, "gap_slope_with_log_volume_eV": -1.59, "least_direct_gap_slope_with_log_volume_eV": -1.59, "hydrostatic_bulk_modulus_GPa": 34.2}, "structure": {"cell": {"a": 4.673, "b": 8.836, "c": 7.993}, "sites": [["Na", "2a", 0, 0.158, 0], ["Na", "2b", 0.5, 0.077, 0.3244], ["Sr", "2a", 0, 0.4496, 0.3492], ["Zn", "2b", 0.5, 0.3204, 0.6994], ["Sb", "2a", 0, 0.1708, 0.6188], ["Sb", "2b", 0.5, 0.3739, 0.0658]], "relaxed_in": "r²SCAN+rVV10", "starting_structure": "a calculated one, made by putting other elements into a structure from the Materials Project or the Crystallography Open Database and relaxing it with the learned potential PET-OMat"}, "ground_state": {"method": "r²SCAN+rVV10", "program": "dft", "energy_above_hull_meV_per_atom": 0, "band_gap_eV": 0.43, "band_gap_with_spin_orbit_eV": 0.27, "magnetic_order": "none"}, "notes_on_the_results": {"notes": ["With 2% less and more volume (steps of 0.02 in ln V), and the shape and atoms relaxed, the pressure changes by +0.72 and −0.65 GPa, which is a bulk modulus of 34.2 GPa. Each 1% of volume changes a by 0.26%, b by 0.38% and c by 0.37%.", "The r²SCAN+rVV10 gap changes by +30 meV when squeezed and by −34 meV when stretched, so dE/d ln V is −1.59 eV and dE/dP is 46.4 meV per GPa.", "The gap stays direct, so the least direct gap has nearly the same slope.", "Spin–orbit coupling may invert the bands, and these values, which leave it out, could then be far off.", "The remaining notes are on the crystal's structure and ground state.", "In r²SCAN+rVV10, a gap as narrow as this crystal's is often half the real one, or less."]}, "run_times": {"this_property": ["r²SCAN+rVV10 relaxation in a fixed cell, 6 runs (12 atoms, 128 k-points): from 18 s (3 steps) to 35 s (4 steps) on 16 vCPUs (Intel Xeon), summing to 2.5 min.", "r²SCAN+rVV10 single point with band energies, 3 runs (12 atoms, 72 k-points, bands at 39 k-points): 15 to 18 s each on 16 vCPUs (Intel Xeon), summing to 50 s.", "Together these used 53 vCPU-minutes."]}}